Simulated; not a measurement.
{"formula": "Ca3Zn2Al7", "space_group": "R-3m", "property": "electric field gradients and quadrupole couplings", "method": {"name": "r²SCAN", "program": "dft", "known_error": "In our tests on 74 crystals, 83 quadrupole couplings of various elements lay typically 10% from the measured ones, and within 25% four times in five, though small ones can be far off."}, "notes": ["The gradients are for atoms at rest. Vzz is the tensor's principal value of largest size. A coupling is the size of eQVzz/h, for the isotope's tabulated quadrupole moment Q (Stone, IAEA, INDC(NDS)-0833, 2021). A site's number counts its element's sites in the structure's order."], "caution": "Some of these results are doubtful; see the notes after them.", "values": {"sites": {"Ca1": {"Vzz_1e21_V_per_m2": 0.55, "asymmetry": 0.0, "isotope": "43Ca", "quadrupole_coupling_size_MHz": 0.543, "highest_NQR_line_MHz": 0.116}, "Ca2": {"Vzz_1e21_V_per_m2": 0.11, "asymmetry": 0.0, "isotope": "43Ca", "quadrupole_coupling_size_MHz": 0.112, "highest_NQR_line_MHz": 0.024}, "Zn": {"Vzz_1e21_V_per_m2": -3.61, "asymmetry": 0.0, "isotope": "67Zn", "quadrupole_coupling_size_MHz": 10.7, "highest_NQR_line_MHz": 3.2}, "Al1": {"Vzz_1e21_V_per_m2": 0.62, "asymmetry": 0.0, "Vzz_axis": "along c", "isotope": "27Al", "quadrupole_coupling_size_MHz": 2.21, "highest_NQR_line_MHz": 0.662}, "Al2": {"Vzz_1e21_V_per_m2": 0.63, "asymmetry": 0.39, "Vzz_axis": "at 67° to its shortest bond (to Zn)", "isotope": "27Al", "quadrupole_coupling_size_MHz": 2.22, "highest_NQR_line_MHz": 0.647}}}, "structure": {"cell": {"a": 5.606, "c": 26.137}, "sites": [["Ca", "3a", 0, 0, 0], ["Ca", "6c", 0, 0, 0.1421], ["Zn", "6c", 0, 0, 0.3352], ["Al", "3b", 0, 0, 0.5], ["Al", "18h", 0.1636, 0.8364, 0.2529]], "relaxed_in": "r²SCAN", "starting_structure": "a calculated one from the Alexandria database"}, "ground_state": {"method": "r²SCAN", "program": "dft", "energy_above_hull_meV_per_atom": 22, "magnetic_order": "none"}, "notes_on_the_results": {"notes": ["At Al1, a coarser mesh of k-points changes the gradient by 9%.", "By Löwdin's projections, Al1's p orbital along the axis of Vzz holds 0.66 electrons, and the two across it 0.82 each on average; Al2's p orbital along the axis of Vzz holds 0.73 electrons, and the two across it 0.91 each on average. These counts move charge from anions to cations, so they compare only between sites with like neighbours, and to about 0.03 electron. In our tests an imbalance of under 0.2 electron followed the gradient poorly.", "At Ca1, Ca2 and Zn, a coarser mesh of k-points may change the gradient by up to a quarter, or by 0.04 × 10²¹ V/m² where it is small."]}, "run_times": {"this_property": ["r²SCAN single point with electric field gradients (12 atoms, 864 k-points): 8 s on 16 vCPUs (AMD EPYC).", "r²SCAN single point with electric field gradients (12 atoms, 392 k-points): 12 s on 4 vCPUs (AMD EPYC).", "r²SCAN single point (12 atoms, 392 k-points): 18 s on 4 vCPUs (AMD EPYC).", "Together these used 4.1 vCPU-minutes."]}}